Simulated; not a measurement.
{"formula": "InF2", "space_group": "C2/m", "property": "electric field gradients and quadrupole couplings", "method": {"name": "r²SCAN", "program": "dft", "known_error": "In our tests on 74 crystals, 83 quadrupole couplings of various elements lay typically 10% from the measured ones, and within 25% four times in five, though small ones can be far off."}, "notes": ["The gradients are for atoms at rest. Vzz is the tensor's principal value of largest size. A coupling is the size of eQVzz/h, for the isotope's tabulated quadrupole moment Q (Stone, IAEA, INDC(NDS)-0833, 2021). A site's number counts its element's sites in the structure's order.", "Spin–orbit coupling is left out, which can move the gradients at and beside In. In our tests it moved some heavy elements' by next to nothing, and Bi's in Bi₂Se₃ by over half.", "The remaining notes are on the crystal's structure and ground state.", "The gap of a halide in r²SCAN is typically 25 to 35% too narrow, by our tests."], "structure": {"cell": {"a": 9.671, "b": 3.683, "c": 6.024, "beta": 124.11}, "sites": [["In", "4i", 0.1673, 0, 0.1858], ["F", "4i", 0.215, 0, 0.8313], ["F", "4i", 0.3701, 0, 0.5849]], "relaxed_in": "r²SCAN", "starting_structure": "a calculated one from the Alexandria database"}, "values": {"sites": {"In": {"Vzz_1e21_V_per_m2": -21.6, "asymmetry": 0.27, "Vzz_axis": "at 22° to its shortest bond (to F)", "isotope": "115In", "quadrupole_coupling_size_MHz": 403, "highest_NQR_line_MHz": 66.7}, "F1": {"Vzz_1e21_V_per_m2": -6.12, "asymmetry": 0.67}, "F2": {"Vzz_1e21_V_per_m2": 6.84, "asymmetry": 0.51}}}, "ground_state": {"method": "r²SCAN", "program": "dft", "energy_above_hull_meV_per_atom": 0, "magnetic_order": "none"}, "notes_on_the_results": {"notes": ["By Löwdin's projections, In's p orbital along the axis of Vzz holds 0.52 electrons, and the two across it 0.29 each on average. These counts move charge from anions to cations, so they compare only between sites with like neighbours, and to about 0.03 electron. In our tests such counts followed large changes of a gradient, but not always those of about 10%."]}, "run_times": {"this_property": ["r²SCAN single point with electric field gradients (6 atoms, 400 k-points): 9 s on 4 vCPUs (AMD EPYC).", "r²SCAN single point (6 atoms, 400 k-points): 11 s on 4 vCPUs (AMD EPYC).", "Together these used 80 vCPU-seconds."]}}